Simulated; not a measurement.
{"formula": "GdFeCoSi2", "space_group": "I-4m2", "property": "optical response and colour of a metal", "method": {"name": "r²SCAN", "program": "dft", "known_error": "In our tests on 21 metals, its reflectance near 633 nm missed the measured one by 4 percentage points in the median, but by 19 to 28 in copper, TiN and AuAl₂, and in an earlier test by 38 in VN."}, "notes": ["The spectrum is that of independent particles, without local fields or spin–orbit coupling. The free electrons' damping isn't calculated, but taken as 0.1 eV. The transitions between bands are smeared by 0.1 eV, and their lifetimes, which would smooth peaks and dips, are left out.", "A reflectance is a flat surface's at normal incidence, and the colour is that of its mirror reflection in daylight. They and ε are means over polarisations. The film is free-standing and has that mean ε, and the sunlight is AM1.5G. The sphere is far smaller than the wavelength, and a value for a range is a mean over photon energy.", "These are the figures of the magnetic order that is given, and can change much with that order. The plasma energy and colour can be far off if the moments are false. r²SCAN misplaces the f levels of Gd, so the transitions from or to them are unreliable.", "The lowest plasmon is taken as the first energy at which ε₁ rises through zero with an ε₂ under 2, or under 5 if that zero is sharp. The strongest peak of energy loss can lie far higher. Over 8 eV ε₁ often grazes zero, so the plasmon can be many eV wide, and another zero could have counted. Its energy hasn't been tested against measurement.", "The remaining notes are on the crystal's structure and ground state.", "r²SCAN puts the magnetic metals Cr, Fe and Co too low in energy beside many of their compounds, so one that has been made can seem unstable, most of all where that element is among its competing phases.", "r²SCAN can give a metal moments that are too large, or that the real one lacks, and can choose the wrong order."], "values": {"unscreened_plasma_energy_of_free_electrons_eV": 3.87, "least_unscreened_plasma_energy_over_polarisations_eV": 3.58, "polarisation_of_plasmon_and_onset": "along c", "lowest_plasmon_eV": 17.03, "interband_onset_eV": null, "reflectance_percent": {"450 nm": 40, "550 nm": 39, "633 nm": 47, "650 nm": 48}, "permittivity_at_633_nm": {"ε1": 0.61, "ε2": 15}, "interband_ε2": {"0.5 eV": 28, "0.75 eV": 37, "1 eV": 21, "1.25 eV": 18, "1.5 eV": 17, "2 eV": 13, "3 eV": 12, "5 eV": 7.7}, "colour_CIELAB": {"L*": 70, "a*": 4, "b*": 1, "C*": 4}, "sunlight_absorbed_by_an_opaque_piece_percent": 51, "daylight_through_a_10_nm_film_percent": 36, "width_of_hyperbolic_range_eV": 0.0, "absorption_of_a_small_sphere_in_water_um2_per_um3": {"400 to 700 nm": 16, "700 to 1350 nm": 7.2}, "mean_interband_ε2_from_800_to_2500_nm": 24}, "structure": {"cell": {"a": 3.942, "c": 9.62}, "sites": [["Gd", "2a", 0, 0, 0], ["Fe", "2c", 0, 0.5, 0.25], ["Co", "2d", 0, 0.5, 0.75], ["Si", "4e", 0, 0, 0.3661]], "relaxed_in": "r²SCAN", "starting_structure": "a calculated one from the Open Quantum Materials Database"}, "ground_state": {"method": "r²SCAN", "program": "dft", "energy_above_hull_meV_per_atom": 20, "magnetic_order": "ferrimagnetic"}, "notes_on_the_results": {"notes": ["The free electrons' plasma energy is 3.87 eV (3.6 across c and 4.4 along c). The plasmon is given for light polarised along c, where the crystal conducts best. That polarisation's ε₁ first rises through zero at 1.28 eV, but with an ε₂ of 13 that is too damped to count as a plasmon. The lowest zero that is sharp, or has little loss, is the plasmon at 17.03 eV.", "Up to 8 eV, the mean ε₂ of the transitions between bands has local peaks of 38 at 0.7 eV and 9.4 at 6.0 eV. For light polarised along c, the ε₂ of the transitions between bands is already over 1 at 0.3 eV, the lowest energy that is looked at, so no onset is given. A clear window, in which it stays under 1 just above the plasmon, is looked for only where the plasmon lies under 5 eV.", "At 633 nm, by axis, ε is −0.14 + 16i across c and 2.1 + 12i along c. Depending on the polarisation, it reflects 50% across c and 41% along c, a contrast of 9 points.", "The absorption of a small sphere of it in water has no strong, clear peak between 0.5 and 5 eV, but rises to 43 μm² per μm³ by 5 eV. The sphere's plasmon needs ε₁ near −3.5 and a small ε₂.", "From 6.80 eV to 7.38 eV, ε₁ is negative for one polarisation and positive for another, and that is the widest of several such stretches. But to count as hyperbolic it has to be larger in size than ε₂ in both, and no such range is 0.05 eV wide. Within that stretch it comes nearest at 7.16 eV, where ε is 0.62 + 7.6i across c and −0.96 + 8.1i along c."]}, "run_times": {"this_property": ["r²SCAN single point with independent-particle optics (5 atoms, 1,125 k-points, 80 bands, k·p interpolation between the k-points, spin-polarised): 86 s on 4 vCPUs (AMD EPYC)."]}}